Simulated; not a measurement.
{"formula": "YCo2", "space_group": "Fd-3m", "property": "optical response and colour of a metal", "method": {"name": "r²SCAN", "program": "dft", "known_error": "In our tests on 21 metals, its reflectance near 633 nm missed the measured one by 4 percentage points in the median, but by 19 to 28 in copper, TiN and AuAl₂, and in an earlier test by 38 in VN."}, "notes": ["The spectrum is that of independent particles, without local fields or spin–orbit coupling. The free electrons' damping isn't calculated, but taken as 0.1 eV. The transitions between bands are smeared by 0.1 eV, and their lifetimes, which would smooth peaks and dips, are left out.", "A reflectance is a flat surface's at normal incidence, and the colour is that of its mirror reflection in daylight. They and ε are means over polarisations. The film is free-standing and has that mean ε, and the sunlight is AM1.5G. The sphere is far smaller than the wavelength, and a value for a range is a mean over photon energy. The dip is the lowest clear local minimum from 390 to 750 nm, and its place is only rough.", "These are the figures of the magnetic order that is given, and can change much with that order. The plasma energy and colour can be far off if the moments are false.", "The lowest plasmon is taken as the first energy at which ε₁ rises through zero with an ε₂ under 2, or under 5 if that zero is sharp. The strongest peak of energy loss can lie far higher. Over 8 eV ε₁ often grazes zero, so the plasmon can be many eV wide, and another zero could have counted. Its energy hasn't been tested against measurement.", "The remaining notes are on the crystal's structure and ground state.", "r²SCAN puts the magnetic metals Cr, Fe and Co too low in energy beside many of their compounds, so one that has been made can seem unstable, most of all where that element is among its competing phases.", "r²SCAN can give a metal moments that are too large, or that the real one lacks, and can choose the wrong order."], "structure": {"origin_choice": 2, "cell": {"a": 7.173}, "sites": [["Y", "8a", 0.125, 0.125, 0.125], ["Co", "16d", 0.5, 0.5, 0.5]], "relaxed_in": "r²SCAN", "starting_structure": "a measured one from the Crystallography Open Database"}, "values": {"unscreened_plasma_energy_of_free_electrons_eV": 3.12, "lowest_plasmon_eV": 14.07, "interband_onset_eV": null, "reflectance_percent": {"450 nm": 52, "550 nm": 60, "633 nm": 56, "650 nm": 57}, "permittivity_at_633_nm": {"ε1": -0.08, "ε2": 24}, "dip_in_reflectance": {"wavelength_nm": 410, "reflectance_percent": 51}, "interband_ε2": {"0.5 eV": 33, "0.75 eV": 36, "1 eV": 51, "1.25 eV": 40, "1.5 eV": 33, "2 eV": 24, "3 eV": 15, "5 eV": 7.6}, "plasmonic_quality_−ε1/ε2_at_633_nm": 0.0, "colour_CIELAB": {"L*": 81, "a*": -6, "b*": 5, "C*": 7}, "sunlight_absorbed_by_an_opaque_piece_percent": 40, "daylight_through_a_10_nm_film_percent": 17, "absorption_of_a_small_sphere_in_water_um2_per_um3": {"400 to 700 nm": 14, "700 to 1350 nm": 3.9}, "mean_interband_ε2_from_800_to_2500_nm": 40}, "ground_state": {"method": "r²SCAN", "program": "dft", "energy_above_hull_meV_per_atom": 51, "magnetic_order": "ferromagnetic"}, "notes_on_the_results": {"notes": ["The mean ε₁ first rises through zero at 0.56 eV, but with an ε₂ of 35 that is too damped to count as a plasmon. The lowest zero that is sharp, or has little loss, is the plasmon at 14.07 eV.", "Up to 8 eV, the mean ε₂ of the transitions between bands has a local peak of 52 at 1.0 eV. It is already over 1 at 0.3 eV, the lowest energy that is looked at, so no onset is given. A clear window, in which it stays under 1 just above the plasmon, is looked for only where the plasmon lies under 5 eV.", "The absorption of a small sphere of it in water has no strong, clear peak between 0.5 and 5 eV, but rises to 70 μm² per μm³ by 5 eV. The sphere's plasmon needs ε₁ near −3.5 and a small ε₂."]}, "run_times": {"this_property": ["r²SCAN single point with independent-particle optics (6 atoms, 1,024 k-points, 59 empty bands, spin-polarised): 3.2 min on 4 vCPUs (AMD EPYC)."]}}